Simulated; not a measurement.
{"formula": "Eu(TeO3)Cl", "space_group": "Pnma", "property": "electric field gradients and quadrupole couplings", "method": {"name": "r²SCAN", "program": "dft", "known_error": "In our tests on 74 crystals, none a known magnet or with a U, 83 quadrupole couplings lay typically 10% from the measured ones, but small ones can be far off, and in four salts with nearly degenerate d orbitals Fe's Mössbauer splittings were mostly 1.6 to 3 times too large."}, "notes": ["The gradients are for atoms at rest. Vzz is the tensor's principal value of largest size. A coupling is the size of eQVzz/h, for the isotope's tabulated quadrupole moment Q (Stone, IAEA, INDC(NDS)-0833, 2021). A site's number counts its element's sites in the structure's order.", "Spin–orbit coupling is left out, which can move the gradients at and beside Eu and Te. In our tests it moved some heavy elements' by next to nothing, and Bi's in Bi₂Se₃ by over half.", "The gradients are those of the magnetic state, whose order, uneven filling of the orbitals or slight distortion can give a site a gradient or an asymmetry that the structure's symmetry forbids. Where it makes a site's atoms differ, the largest is given. An NQR line leaves out the hyperfine field of that order, which would split it.", "The remaining notes are on the crystal's structure and ground state.", "r²SCAN puts Eu's filled 4f levels too high, which narrows the gap of a compound of divalent Eu or closes it, and its volume can be 5% too small. It also binds trivalent Eu too weakly, by about 0.6 eV for each Eu atom beyond its usual error, in our test against measurement.", "Beside the open 4f shell of trivalent Ce, Eu or Yb, the gap in r²SCAN usually opens at the 4f levels, and was 4 to 8 times too narrow in our tests on five oxides.", "r²SCAN can choose the wrong magnetic order, or give one to a crystal that really has none."], "caution": "The crystal's structure or ground state is in some doubt; see the notes after the results.", "structure": {"cell": {"a": 7.424, "b": 7.143, "c": 9.216}, "sites": [["Eu", "4c", 0.0992, 0.25, 0.0389], ["Te", "4c", 0.1873, 0.25, 0.6316], ["Cl", "4c", 0.4414, 0.25, 0.184], ["O", "4c", 0.2451, 0.25, 0.8272], ["O", "8d", 0.1463, 0.5688, 0.0679]], "relaxed_in": "r²SCAN", "starting_structure": "a guess, made by putting other elements into another crystal's structure, and relaxing or resizing it with learned potentials"}, "values": {"sites": {"Eu": {"Vzz_1e21_V_per_m2": null}, "Te": {"Vzz_1e21_V_per_m2": -45.5, "asymmetry": 0.25}, "Cl": {"Vzz_1e21_V_per_m2": 4.04, "asymmetry": 0.3, "Vzz_axis": "towards a neighbouring Eu", "isotope": "35Cl", "quadrupole_coupling_size_MHz": 7.98, "highest_NQR_line_MHz": 4.05}, "O1": {"Vzz_1e21_V_per_m2": 9.57, "asymmetry": 0.05, "isotope": "17O", "quadrupole_coupling_size_MHz": 5.93, "highest_NQR_line_MHz": 1.78}, "O2": {"Vzz_1e21_V_per_m2": 10.1, "asymmetry": 0.06, "isotope": "17O", "quadrupole_coupling_size_MHz": 6.22, "highest_NQR_line_MHz": 1.87}}}, "ground_state": {"method": "r²SCAN", "program": "dft", "energy_above_hull_meV_per_atom": 0, "magnetic_order": "ferromagnetic", "kind_of_order_is_decided_in_this_method": false}, "notes_on_the_results": {"notes": ["In 10²¹ V/m², Vzz comes out as −14.5 (asymmetry 0.22) at Eu. That isn't given as a value, since the f shell isn't half full, and this calculation can't be relied on for which of its orbitals are filled.", "By Löwdin's projections, Cl's p orbital along the axis of Vzz holds 1.78 electrons, and the two across it 1.87 each on average. These counts move charge from anions to cations, so they compare only between sites with like neighbours, and to about 0.03 electron. In our tests an imbalance of under 0.2 electron followed the gradient poorly.", "The remaining notes are on the crystal's structure and ground state.", "Its Eu has a moment of about 6 μB, which marks it as trivalent, or nearly so. The real trivalent ion has no moment in its ground state, since its orbital moment, which is left out here, cancels its spin. r²SCAN also puts its one empty majority-spin 4f level at or just above the Fermi level, which closes any real gap or makes it far too narrow.", "The magnetic order is undecided, since an order that lay near or below parallel spins in rougher runs has no final run on this structure.", "A distortion to a lower symmetry strains the crystal by up to 0.5% and shifts atoms by up to 0.04 Å, which is averaged out in the structure that is given."]}, "run_times": {"this_property": ["r²SCAN single point with electric field gradients (48 atoms, 50 k-points, spin-polarised): 8.8 min on 16 vCPUs (Intel Xeon).", "r²SCAN single point (48 atoms, 50 k-points, spin-polarised): 9.0 min on 16 vCPUs (Intel Xeon).", "Together these used 4.7 vCPU-hours."]}}